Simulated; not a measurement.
{"case": "F as an interstitial at the interface of CoSi₂(001) on Si₀.₅Ge₀.₅(001)", "method": "The results below are calculated by density functional theory, and not measured. Each follows the name of its functional. The learned potential PET-MAD relaxed 281 starting structures. From its lowest, the roomiest holes and displacements of the best, r²SCAN in our DFT code (PAW, 500 eV, Gaussian smearing of 0.1 eV) relaxed 32 to 0.02 eV/Å on a shifted 3×3 k-mesh, and gave the listed sites' values on 5×5. The slab has a dipole correction. Its two ends are held, at the distance that PET-MAD's relaxation or else the clean cell gave, unless r²SCAN's stress across it was over 0.3 GPa and so reset that. HSE06, also in our DFT code, ran on the whole cell at r²SCAN's structures. Its value is its difference from r²SCAN on 3×3, added to r²SCAN's. Taking that on 2×2 instead moves the energies and shifts that are given by up to 0.08 eV. For 2 of HSE06's sites our DFT code warned that a state with a gap or unpaired electrons might lie lower, which wasn't pursued. Band edges are the bulk crystal's in the same functional, placed in the cell by the potential at its atoms. For the lower density, only each region's lowest site, and any undistorted rival of a distorted one, were relaxed again by r²SCAN in a wider cell, with spin where they had it and values on 3×3. The meshes leave a change of under about 0.03 eV between the densities unresolved. A site has spin only where a moment is given. Nothing has spin–orbit coupling.", "check_against_measurements": "This method failed its check against measurements: r²SCAN missed 14 segregation and partition energies at silicides and germanides by 0.46 eV (root mean square), against 0.28 eV for guessing zero, though nearly all of those rest on one study each and about half weren't at equilibrium. Its shifts at the lowest site missed 22 measured changes in the effective barrier, mostly at unknown densities of dopant, by 0.26 eV, against 0.29 eV for guessing no change, and had the right sign for only 11 of the 15 that were 0.1 eV or more. No measurement tested the segregation energy from the semiconductor's interior, which site is lowest, the barriers themselves, or any value in HSE06 or at the lower density.", "numerical_checks": "In 24 cases at contacts, r²SCAN single points in VASP came within 0.08 eV of our DFT code's for one segregation energy each and any shift, and a finer k-mesh moved those by up to 0.04 eV. A longer search found no lower site for that energy but for a form of Se in Si that only a dense sheet can take. A slab thinner by a fifth moved four dopants' energies at one contact by up to 0.07 eV from the semiconductor's interior and 0.13 eV from the metal's.", "limits": "This is one ordered interface at 0 K, with one dopant atom in each cell. It has no steps, dislocations, vacancies, clusters or second phases, which can dominate a real sample, and nothing tests whether so much of the dopant would dissolve.", "interface": "Calculated figures here are r²SCAN's, unless another method is named. CoSi₂ (fluorite type, space group Fm-3m, with a = 5.32 Å before straining) is laid with its (001) face on Si₀.₅Ge₀.₅(001), and its [1 0 0] direction along the semiconductor's [1 0 0]. The semiconductor has r²SCAN's own lattice, and the contact is strained to fit it, by +4.4% both along that direction and across it. That leaves it under a mean tension of 6.9 GPa, which a relaxed film lacks. That stress lowers a dopant's energy inside the contact by about 0.21 eV for each 5 Å³ that it adds, and does the opposite for one that shrinks the crystal. The SiGe is an ordered stand-in for the random alloy, in which every atom has two Si and two Ge neighbours. The Si₀.₅Ge₀.₅ ends in a plane of 2 Si and 2 Ge. The next plane has 2 Si, and the one over it 8 Si. At the interface, 2 Si lie off the contact's own sites, and are counted with it. The bonds from the semiconductor to the contact, up to 1.2 times the sum of the covalent radii, are 4 Si–Si of 2.29 to 2.39 Å and 4 Ge–Si of 2.34 to 2.42 Å. The slab has 29 Å of the semiconductor under 14 Å of the contact. The contact's far face is held on the strained crystal's sites, and is bare. Hydrogen closes every bond of the semiconductor's far face. The learned potential PET-MAD searched over where each crystal ends and how the two lie, with single atoms of Co and Si added or removed, and r²SCAN relaxed 10 of its lowest structures. The lowest of those was taken. Short anneals with that potential then found no lower arrangement of the same atoms. The search may have missed a lower structure, and kept only abrupt ones, so any mixing or further reaction of the two crystals is left out. The structure wasn't compared with a measured one.", "definitions": "The segregation energy is that of the cell with F on the lowest site found at the interface, less that with it on the lowest found in one side's interior, both as an interstitial. It is negative where the dopant prefers the interface, which reaches from about 3.9 Å under the boundary to 3.8 Å over it. The boundary is the height at which Si₀.₅Ge₀.₅, below, meets CoSi₂. The energies in sites count from that lowest site at the interface. Every cell is neutral and has one dopant, so in an interior too the dopants form a sheet. Its carriers can pass to the other side, 1 to 2 nm away, so that reference isn't a bulk crystal's at a set Fermi level. The shift is the doped cell's barrier for electrons less the clean cell's, from the electrostatic potential at the deep atoms of each side, so that it includes any band bending in the first 1 to 2 nm. The barrier for holes changes by as much the other way. A barrier lies between the Fermi level and a band edge of bulk Si₀.₅Ge₀.₅, and is negative where the Fermi level is in that band. F was also tried in place of Co, Ge or Si, with DFT only where the potential put that near the lowest. Sites that replace different atoms are compared at the chemical potentials that the crystals Si, Ge and CoSi₂ set.", "warnings": ["In r²SCAN the fit leaves CoSi₂ under a mean tension of 6.9 GPa, which can move a misfitting dopant's energy there by tenths of an eV from a relaxed film's.", "Some of these results are doubtful; see the notes after them."], "dopant_density_in_1e14_per_cm2": 1.62, "segregation_energy_eV": {"from the interior of Si₀.₅Ge₀.₅": {"r2SCAN": -1.33, "HSE06": -1.35}, "from the interior of CoSi₂": {"r2SCAN": -2.4, "HSE06": -1.99}}, "electron_barrier_shift_eV": {"r2SCAN": -0.06, "HSE06": -0.13}, "lowest_site_at_the_interface": {"relaxed_in": "r2SCAN", "place": "the interface", "sort": "as an interstitial", "height_over_the_boundary_A": -0.6, "neighbours": "1 Si at 1.63 Å"}, "partition_energy_eV": {"inside CoSi₂ less inside Si₀.₅Ge₀.₅": {"r2SCAN": 1.07, "HSE06": 0.65}}, "barriers_eV": {"r2SCAN": {"clean": {"for electrons": 0.4, "for holes": 0.2}, "doped": {"for electrons": 0.34, "for holes": 0.26}}, "HSE06": {"clean": {"for electrons": 0.59, "for holes": 0.34}, "doped": {"for electrons": 0.46, "for holes": 0.47}}}, "at_a_lower_density_in_r2SCAN": {"dopant_density_in_1e14_per_cm2": 0.81, "segregation_energy_eV": {"from the interior of Si₀.₅Ge₀.₅": -0.94, "from the interior of CoSi₂": -2.21}, "electron_barrier_shift_eV": -0.02, "neighbours_at_the_interface": "1 Si at 1.63 Å"}, "over_all_sorts_of_site_in_r2SCAN": {"lowest_sort": {"at the interface": "in place of Ge", "inside Si₀.₅Ge₀.₅": "as an interstitial", "inside CoSi₂": "in place of Co"}, "segregation_energy_eV": {"from the interior of Si₀.₅Ge₀.₅": -1.36, "from the interior of CoSi₂": -1.41}, "electron_barrier_shift_eV": 0.05}, "sites": [{"relaxed_in": "r2SCAN", "place": "the interior of Si₀.₅Ge₀.₅", "sort": "as an interstitial", "height_over_the_boundary_A": -15.9, "neighbours": "1 Si at 1.78 Å", "counts_as_the_interface": false, "energy_eV": {"r2SCAN": 1.33, "HSE06": 1.35}, "raises_the_upper_ends_levels_against_the_lowers_by_eV": {"r2SCAN": -0.4}}, {"relaxed_in": "r2SCAN", "place": "the interior of Si₀.₅Ge₀.₅", "sort": "as an interstitial", "height_over_the_boundary_A": -15.5, "neighbours": "1 Si at 1.78 Å", "counts_as_the_interface": false, "energy_eV": {"r2SCAN": 1.33}, "raises_the_upper_ends_levels_against_the_lowers_by_eV": {"r2SCAN": -0.43}}, {"relaxed_in": "r2SCAN", "place": "the first atomic layer of Si₀.₅Ge₀.₅", "sort": "in place of Ge", "height_over_the_boundary_A": -1.2, "neighbours": "1 Si at 1.63 Å", "replaces_atom": 84, "moved_off_that_site_A": 1.0, "largest_move_of_another_atom_A": 0.9, "counts_as_the_interface": true, "energy_eV": {"r2SCAN": -0.02, "HSE06": -0.09}, "electron_barrier_shift_eV": {"r2SCAN": 0.05, "HSE06": 0.07}}, {"relaxed_in": "r2SCAN", "place": "the interface", "sort": "as an interstitial", "height_over_the_boundary_A": -0.6, "neighbours": "1 Si at 1.63 Å", "counts_as_the_interface": true, "energy_eV": {"r2SCAN": 0.0, "HSE06": 0.0}, "electron_barrier_shift_eV": {"r2SCAN": -0.06, "HSE06": -0.13}}, {"relaxed_in": "r2SCAN", "place": "the interface", "sort": "as an interstitial", "height_over_the_boundary_A": 0.4, "neighbours": "1 Si at 1.69 Å", "counts_as_the_interface": true, "energy_eV": {"r2SCAN": 0.21}, "electron_barrier_shift_eV": {"r2SCAN": 0.16}}, {"relaxed_in": "r2SCAN", "place": "the interface", "sort": "as an interstitial", "height_over_the_boundary_A": 0.4, "neighbours": "1 Si at 1.69 Å", "counts_as_the_interface": true, "energy_eV": {"r2SCAN": 0.18}, "electron_barrier_shift_eV": {"r2SCAN": 0.17}}, {"relaxed_in": "r2SCAN", "place": "the interface", "sort": "as an interstitial", "height_over_the_boundary_A": 0.5, "neighbours": "1 Si at 1.65 Å", "largest_move_of_another_atom_A": 0.7, "counts_as_the_interface": true, "energy_eV": {"r2SCAN": 0.36}, "electron_barrier_shift_eV": {"r2SCAN": -0.06}}, {"relaxed_in": "r2SCAN", "place": "the interior of CoSi₂", "sort": "as an interstitial", "height_over_the_boundary_A": 7.1, "neighbours": "2 Si at 1.84 to 1.85 Å and 1 Co at 1.94 Å", "counts_as_the_interface": false, "energy_eV": {"r2SCAN": 2.4, "HSE06": 1.99}}, {"relaxed_in": "r2SCAN", "place": "the interior of CoSi₂", "sort": "in place of Co", "height_over_the_boundary_A": 7.6, "neighbours": "2 Si at 1.84 to 1.85 Å", "replaces_atom": 131, "moved_off_that_site_A": 1.1, "counts_as_the_interface": false, "energy_eV": {"r2SCAN": 1.38}}, {"relaxed_in": "r2SCAN", "place": "the interior of CoSi₂", "sort": "in place of Co", "height_over_the_boundary_A": 8.2, "neighbours": "2 Si at 1.82 to 1.85 Å", "replaces_atom": 131, "moved_off_that_site_A": 1.1, "counts_as_the_interface": false, "energy_eV": {"r2SCAN": 1.41}}, {"relaxed_in": "r2SCAN", "place": "the interior of CoSi₂", "sort": "as an interstitial", "height_over_the_boundary_A": 8.3, "neighbours": "2 Si at 1.79 to 1.80 Å and 1 Co at 1.93 Å", "counts_as_the_interface": false, "energy_eV": {"r2SCAN": 2.48}}], "change_in_an_electrons_potential_energy": {"about": "In r²SCAN, with the dopant on that lowest site: the median over the other atoms in slices of 4 Å, against the deep atoms of Si₀.₅Ge₀.₅.", "height_over_the_boundary_A": [-29, -25, -22, -19, -14, -10, -6, -2, 2, 6, 10, 13], "eV": [0.0, 0.0, 0.0, 0.0, 0.0, -0.01, -0.02, -0.01, -0.01, 0.05, 0.06, 0.06]}, "structures": {"about": "Cartesian positions in Å, both relaxed in r²SCAN. The doped one has the lowest site at the interface, and began from PET-MAD's relaxed structure. Atoms count from 1.", "cell": [[5.5488, 5.5488, 0.0], [-5.5488, 5.5488, 0.0], [0.0, 0.0, 58.5218]], "boundary_z": 37.38, "held_atoms": [1, 2, 3, 5, 17, 18, 19, 21, 33, 34, 35, 36, 37, 38, 39, 40, 140, 141, 142, 148, 149, 150, 156, 157, 158, 164, 165, 166], "clean": ["Si -1.168 4.295 7.867", "Ge 1.553 7.168 7.828", "Si -0.082 8.240 9.183", "Si -1.411 6.861 10.554", "Ge -2.792 5.506 9.125", "Ge 1.311 9.671 10.528", "Si 5.502 5.513 11.938", "Si -1.378 9.678 13.321", "Ge -2.764 8.304 11.919", "Ge 1.336 1.368 13.312", "Si -0.050 2.745 14.710", "Si 4.167 6.909 16.096", "Ge 2.784 5.526 14.701", "Ge 1.335 4.140 16.093", "Si -0.050 5.525 17.485", "Ge 2.783 8.302 17.483", "Si -1.167 9.845 7.867", "Ge 1.554 1.619 7.828", "Si -0.081 2.692 9.183", "Si 4.139 6.861 10.554", "Ge 2.757 5.506 9.125", "Ge 1.312 4.122 10.528", "Si -0.046 5.514 11.938", "Si -1.378 4.130 13.321", "Ge 2.785 8.304 11.919", "Ge 1.336 6.917 13.312", "Si -0.050 8.294 14.710", "Si -1.382 6.909 16.096", "Ge -2.765 5.526 14.701", "Ge 1.335 9.689 16.093", "Si 5.499 5.525 17.485", "Ge -2.765 8.302 17.483", "H -0.083 5.286 7.658", "H -1.570 3.881 6.498", "H 1.099 6.715 6.441", "H 2.569 8.284 7.572", "H -1.569 9.432 6.498", "H -0.082 10.836 7.658", "H 2.572 2.734 7.573", "H 1.099 1.168 6.441", "Si -1.381 4.140 18.874", "Ge 1.334 6.916 18.873", "Si -0.050 8.304 20.263", "Si -1.382 6.918 21.651", "Ge -2.766 5.530 20.262", "Ge 1.334 9.693 21.653", "Si 5.498 5.534 23.042", "Si -1.382 9.697 24.431", "Ge -2.765 8.307 23.041", "Ge 1.333 1.373 24.431", "Si -0.049 2.764 25.820", "Si 4.166 6.925 27.204", "Ge 2.780 5.534 25.820", "Ge 1.334 4.151 27.216", "Si -0.056 5.545 28.598", "Ge -2.761 2.760 28.600", "Si -1.381 9.689 18.874", "Ge 1.334 1.367 18.873", "Si -0.050 2.755 20.263", "Si 4.167 6.918 21.652", "Ge 2.783 5.530 20.262", "Ge 1.334 4.145 21.653", "Si -0.051 5.534 23.042", "Si -1.382 4.148 24.431", "Ge 2.784 8.307 23.041", "Ge 1.333 6.922 24.431", "Si -0.049 8.313 25.820", "Si -1.383 6.925 27.204", "Ge -2.768 5.534 25.820", "Ge 1.334 9.699 27.216", "Si 5.493 5.545 28.598", "Ge -2.761 8.309 28.600", "Si -1.382 4.156 29.988", "Ge 1.332 6.929 29.989", "Si -0.039 8.332 31.377", "Si -1.385 6.933 32.724", "Ge -2.782 5.529 31.378", "Ge 1.334 9.704 32.811", "Si 5.463 5.586 34.149", "Si 4.172 4.173 35.545", "Ge -2.724 8.289 34.161", "Ge 1.326 1.393 35.547", "Si 0.040 2.882 36.912", "Ge 2.626 5.392 36.900", "Si -3.279 5.077 39.275", "Si 5.376 5.679 39.401", "Co 1.346 6.929 40.480", "Si 2.763 8.290 41.833", "Si -0.056 8.303 41.805", "Co 1.348 4.157 43.040", "Si 2.729 5.538 44.360", "Si -0.033 5.538 44.366", "Si 0.428 8.790 39.238", "Si -2.690 8.188 39.405", "Co -1.428 4.158 40.479", "Si -0.069 5.572 41.832", "Si -2.796 5.562 41.812", "Co 4.122 6.932 43.100", "Si -0.033 2.777 44.358", "Si 2.729 8.325 44.367", "Si -1.434 6.941 37.823", "Si -1.382 9.705 29.988", "Ge 1.332 1.381 29.989", "Si -0.039 2.783 31.377", "Si -1.385 1.384 32.724", "Ge 2.767 5.529 31.377", "Ge 1.334 4.155 32.811", "Si -0.085 5.586 34.149", "Si -1.376 4.173 35.545", "Ge -2.724 2.740 34.161", "Ge 1.327 6.942 35.547", "Si 0.040 8.430 36.912", "Ge -2.923 5.392 36.900", "Si 2.270 5.076 39.275", "Si -0.173 5.679 39.401", "Co 1.346 1.380 40.480", "Si -2.786 8.290 41.833", "Si -0.056 2.754 41.805", "Co 1.348 9.706 43.040", "Si -2.820 5.538 44.360", "Si 5.515 5.538 44.366", "Si 0.428 3.241 39.238", "Si 2.859 8.188 39.405", "Co 4.121 4.158 40.479", "Si 5.480 5.572 41.832", "Si 2.753 5.562 41.812", "Co -1.427 6.932 43.100", "Si -0.033 8.325 44.358", "Si 2.729 2.776 44.367", "Si 4.115 6.941 37.823", "Co -1.427 4.157 45.639", "Co 1.348 1.383 45.639", "Co 1.348 6.932 45.639", "Co 4.122 4.157 45.639", "Si -0.037 5.542 46.917", "Si -2.815 5.543 46.927", "Co 4.122 6.932 48.193", "Si -0.040 2.770 49.479", "Si 2.735 8.318 49.486", "Co 4.122 4.157 50.751", "Si 5.509 5.544 52.022", "Si 2.734 5.544 52.022", "Si 2.732 2.773 46.917", "Si -0.038 2.771 46.927", "Co 1.347 9.706 48.196", "Si -2.814 5.545 49.479", "Si 5.508 5.545 49.486", "Co 1.347 6.932 50.751", "Si 2.735 8.318 52.022", "Si -0.041 8.318 52.022", "Si 2.732 8.321 46.917", "Si -0.038 8.320 46.927", "Co 1.347 4.157 48.196", "Si 2.735 5.545 49.479", "Si -0.041 5.545 49.486", "Co 1.347 1.383 50.751", "Si 2.735 2.769 52.022", "Si -0.041 2.770 52.022", "Si 5.511 5.542 46.917", "Si 2.733 5.543 46.927", "Co -1.427 6.932 48.193", "Si -0.040 8.319 49.479", "Si 2.735 2.769 49.486", "Co -1.427 4.157 50.751", "Si -0.040 5.544 52.022", "Si -2.815 5.544 52.022"], "doped": ["Si -1.168 4.295 7.667", "Ge 1.553 7.168 7.627", "Si -0.082 8.240 8.982", "Si -1.413 6.860 10.353", "Ge -2.792 5.506 8.924", "Ge 1.310 9.670 10.326", "Si 5.497 5.509 11.735", "Si -1.386 9.674 13.119", "Ge -2.770 8.300 11.717", "Ge 1.329 1.363 13.109", "Si -0.061 2.738 14.506", "Si 4.155 6.901 15.893", "Ge 2.773 5.518 14.498", "Ge 1.322 4.132 15.888", "Si -0.066 5.514 17.281", "Ge 2.768 8.291 17.279", "Si -1.167 9.845 7.667", "Ge 1.554 1.619 7.627", "Si -0.081 2.692 8.982", "Si 4.137 6.861 10.353", "Ge 2.757 5.507 8.924", "Ge 1.310 4.122 10.327", "Si -0.052 5.510 11.736", "Si -1.386 4.125 13.118", "Ge 2.779 8.300 11.716", "Ge 1.329 6.913 13.109", "Si -0.060 8.287 14.507", "Si -1.394 6.901 15.893", "Ge -2.776 5.518 14.498", "Ge 1.322 9.681 15.890", "Si 5.483 5.515 17.282", "Ge -2.782 8.291 17.278", "H -0.083 5.286 7.457", "H -1.570 3.881 6.298", "H 1.099 6.715 6.240", "H 2.569 8.284 7.372", "H -1.569 9.432 6.298", "H -0.082 10.836 7.458", "H 2.572 2.734 7.372", "H 1.099 1.168 6.241", "Si -1.398 4.129 18.671", "Ge 1.317 6.904 18.667", "Si -0.072 8.289 20.055", "Si -1.404 6.905 21.446", "Ge -2.787 5.516 20.058", "Ge 1.309 9.677 21.443", "Si 5.471 5.513 22.833", "Si -1.408 9.679 24.230", "Ge -2.789 8.290 22.838", "Ge 1.306 1.350 24.219", "Si -0.085 2.739 25.598", "Si 4.140 6.912 27.000", "Ge 2.752 5.517 25.618", "Ge 1.291 4.121 26.988", "Si -0.091 5.503 28.379", "Ge -2.788 2.741 28.404", "Si -1.400 9.677 18.668", "Ge 1.317 1.357 18.669", "Si -0.070 2.741 20.061", "Si 4.143 6.902 21.446", "Ge 2.761 5.515 20.057", "Ge 1.312 4.131 21.450", "Si -0.077 5.518 22.838", "Si -1.415 4.130 24.218", "Ge 2.753 8.289 22.832", "Ge 1.306 6.907 24.229", "Si -0.079 8.293 25.623", "Si -1.419 6.900 26.999", "Ge -2.801 5.511 25.613", "Ge 1.304 9.681 27.020", "Si 5.462 5.531 28.400", "Ge -2.817 8.285 28.379", "Si -1.409 4.136 29.803", "Ge 1.299 6.880 29.757", "Si -0.104 8.282 31.092", "Si -1.389 6.947 32.546", "Ge -2.799 5.522 31.197", "Ge 1.253 9.636 32.495", "Si 5.420 5.456 33.885", "Si 4.175 4.167 35.438", "Ge -2.737 8.289 34.009", "Ge 1.324 1.214 35.218", "Si -0.052 2.810 36.245", "Ge 2.926 5.688 36.826", "Si -3.243 5.111 39.262", "Si 5.462 5.662 39.375", "Co 1.375 6.933 40.424", "Si 2.762 8.294 41.827", "Si -0.042 8.317 41.779", "Co 1.368 4.176 43.043", "Si 2.743 5.552 44.360", "Si -0.019 5.551 44.362", "Si 0.410 8.773 39.189", "Si -2.728 8.218 39.348", "Co -1.434 4.206 40.527", "Si -0.038 5.606 41.816", "Si -2.776 5.575 41.842", "Co 4.128 6.937 43.087", "Si -0.022 2.787 44.369", "Si 2.740 8.328 44.365", "Si -1.440 6.945 37.767", "Si -1.443 9.684 29.753", "Ge 1.301 1.364 29.804", "Si -0.076 2.757 31.207", "Si -1.436 1.347 32.539", "Ge 2.724 5.496 31.177", "Ge 1.300 4.137 32.645", "Si -0.104 5.591 33.989", "Si -1.575 4.188 35.202", "Ge -2.880 2.698 33.896", "Ge 1.318 6.927 35.455", "Si 0.042 8.432 36.827", "Ge -2.929 5.396 36.805", "Si 2.361 5.167 39.189", "Si -0.146 5.646 39.342", "Co 1.398 1.366 40.536", "Si -2.751 8.319 41.819", "Si -0.041 2.765 41.852", "Co 1.348 9.703 43.040", "Si -2.806 5.551 44.361", "Si 5.521 5.547 44.364", "Si 0.286 3.088 39.425", "Si 2.842 8.271 39.377", "Co 4.125 4.189 40.425", "Si 5.486 5.568 41.829", "Si 2.758 5.568 41.787", "Co -1.396 6.961 43.098", "Si -0.019 8.338 44.365", "Si 2.743 2.789 44.362", "Si 4.400 7.234 37.918", "Co -1.417 4.167 45.633", "Co 1.358 1.392 45.632", "Co 1.358 6.942 45.643", "Co 4.133 4.167 45.643", "Si -0.029 5.551 46.917", "Si -2.810 5.548 46.922", "Co 4.126 6.936 48.193", "Si -0.037 2.773 49.480", "Si 2.737 8.320 49.485", "Co 4.122 4.157 50.751", "Si 5.509 5.544 52.022", "Si 2.734 5.544 52.022", "Si 2.741 2.780 46.917", "Si -0.033 2.775 46.921", "Co 1.353 9.711 48.195", "Si -2.811 5.548 49.479", "Si 5.510 5.546 49.485", "Co 1.347 6.932 50.751", "Si 2.735 8.318 52.022", "Si -0.041 8.318 52.022", "Si 2.744 8.331 46.919", "Si -0.034 8.323 46.927", "Co 1.351 4.161 48.197", "Si 2.739 5.549 49.481", "Si -0.040 5.546 49.485", "Co 1.347 1.383 50.751", "Si 2.735 2.769 52.022", "Si -0.041 2.770 52.022", "Si 5.522 5.554 46.919", "Si 2.738 5.547 46.925", "Co -1.424 6.934 48.193", "Si -0.036 8.322 49.479", "Si 2.737 2.770 49.485", "Co -1.427 4.157 50.751", "Si -0.040 5.544 52.022", "Si -2.815 5.544 52.022", "F 1.078 3.890 36.716"]}, "notes_on_the_results": {"warnings": ["On some of the other sites r²SCAN's Fermi level reaches a band edge, which limits their shifts.", "In r²SCAN the segregation energy from Si₀.₅Ge₀.₅ changes by +0.39 eV at the lower density, so the main value isn't a lone dopant's.", "Inside CoSi₂, r²SCAN puts F 1.02 eV lower in place of Co, so the main value from there isn't counted from its lowest site.", "In r²SCAN the segregation energy from CoSi₂ changes by +0.19 eV at the lower density, so the main value isn't a lone dopant's."]}, "run_times": ["r²SCAN relaxation in our DFT code, 36 runs (166 to 167 atoms): 219 to 714 s each on 16 vCPUs (AMD EPYC).", "search of the dopant's sites with the learned potential PET-MAD (166 atoms): 939 s on 16 vCPUs (AMD EPYC).", "r²SCAN single point in our DFT code, 27 runs (2 to 167 atoms): 5 to 549 s each on 16 vCPUs (AMD EPYC).", "r²SCAN relaxation in our DFT code, 7 runs (167 to 333 atoms): 211 to 587 s each on 32 vCPUs (AMD EPYC).", "HSE06 single point in our DFT code, 10 runs (166 to 167 atoms): 166 to 471 s each on 32 vCPUs (AMD EPYC).", "HSE06 single point in our DFT code (2 atoms): 7 s on 16 vCPUs (AMD EPYC).", "r²SCAN single point in our DFT code, 4 runs (332 to 333 atoms): 198 to 607 s each on 32 vCPUs (AMD EPYC).", "r²SCAN band edges of a bulk crystal in our DFT code, 2 runs (4 atoms): 8 to 9 s each on 16 vCPUs (AMD EPYC).", "HSE06 band edges of a bulk crystal in our DFT code (4 atoms): 20 s on 16 vCPUs (AMD EPYC)."]}